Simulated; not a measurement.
{"formula": "SrCoNi", "space_group": "Imma", "property": "orbital make-up of the electronic states", "method": {"name": "r²SCAN, with Löwdin's projections of the states", "program": "our DFT code", "known_error": "In our tests on 61 crystals, our DFT code and VASP agreed within 0.05 eV on a centre and 1 point on a share nine times in ten, but another choice of orbitals often changes a share by 10 to 60% of itself, and typically moves a centre by 0.1 eV, or by 0.3 for an early metal's d and 0.7 for a metal's p."}, "notes": ["Our DFT code projects the states on free atoms' orbitals, made orthogonal by Löwdin's method, and our own script averages over energy, so counts and shares are approximate.", "A shell's centre is the mean energy of the middle 80% of its filled states, over all its element's atoms, and its marks are the means around their 10% and 90% points. Its count includes its share of the bonds, so a formally empty shell has one too.", "Energies are from the Fermi level, and states are counted down to −12 eV. A shell may have gaps between its marks, so its centre is a mean and needn't be a level. Weight in a distant band can pull a mark far out, and the centre too.", "Densities of states are of both spins, and are converged to about 5%, except beside narrow peaks and in dips. Those at the Fermi level are averaged over about 0.1 eV, so beside a steep edge they take in its tail.", "The rest of the states lies in shells that aren't named, such as most elements' outer s, or in no orbital, as between the atoms. Most metals' empty p shells aren't projected on, so their neighbours' counts and shares take in part of that weight.", "The empty d shell of Sr is projected on for the shares, and not for the counts.", "The d shell of Sr is wide enough to take in part of the neighbours' states, so its weight at the Fermi level can be too high.", "The remaining notes are on the crystal's structure and ground state.", "r²SCAN puts the magnetic metals Cr, Fe and Co too low in energy beside many of their compounds, so one that has been made can seem unstable, most of all where that element is among its competing phases.", "r²SCAN can give a metal moments that are too large, or that the real one lacks, and can choose the wrong order."], "values": {"filled_shells": {"Ni 3d": {"electrons_per_atom": 9.0, "centre_eV": -1.59, "lower_mark_eV": -2.6, "upper_mark_eV": -0.8}, "Co 3d": {"electrons_per_atom": 7.8, "centre_eV": -2.26, "lower_mark_eV": -3.6, "upper_mark_eV": -0.6}}, "states_at_the_fermi_level_per_eV_per_atom": 0.55, "mean_states_per_eV_per_atom_in_ranges_from_the_fermi_level": {"−1.5 to 0 eV": 1.6, "−0.3 to 0 eV": 0.8, "0 to 0.3 eV": 0.38, "0 to 1.5 eV": 0.73}, "shares_at_the_fermi_level_percent": {"Co 3d": 45, "Sr 4d": 18, "Ni 3d": 18, "the rest": 19}, "states_at_the_fermi_level_per_eV_per_atom_of_its_element": {"Sr 4d": 0.3, "Ni 3d": 0.29, "Co 3d": 0.74}}, "structure": {"cell": {"a": 5.008, "b": 5.472, "c": 7.602}, "sites": [["Sr", "4e", 0, 0.25, 0.6218], ["Ni", "4a", 0, 0, 0], ["Co", "4c", 0.25, 0.25, 0.25]], "relaxed_in": "r²SCAN", "starting_structure": "a guess, made by putting other elements into a known structure and scaling its cell"}, "ground_state": {"method": "r²SCAN", "program": "our DFT code", "energy_above_hull_meV_per_atom": 296, "magnetic_order": "ferromagnetic"}, "notes_on_the_results": {"notes": ["Within 1.5 eV of the Fermi level the density of states, per eV and atom and averaged over about 0.1 eV, is highest (3.05) at the lower end of that range. Within 1.5 eV of the Fermi level it is lowest (0.30) at +0.30 eV."]}, "run_times": {"this_property": ["Our DFT code, r²SCAN single point with density of states, 2 runs (6 atoms, 10×10×10 k-mesh, 18×18×18 k-mesh for the density of states, spin-polarised): 78 to 84 s each on 16 vCPUs (AMD EPYC).", "Of these, the runs added for the analysis of the shells (methods run: r²SCAN) used 21 vCPU-minutes.", "Of these, the runs added for the analysis of the Fermi level (methods run: r²SCAN) used 22 vCPU-minutes.", "A calculation may also rest on runs that weren't added for it."]}}